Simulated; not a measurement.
{"formula": "Rh4Pt2Sn2B", "space_group": "I4/mmm", "property": "Mössbauer parameters", "of": {"nucleus": "119Sn"}, "method": {"name": "r²SCAN", "program": "dft", "known_error": "In our tests its isomer shifts missed 27 measured ones by 0.12 mm/s on average, and its splittings were typically a quarter off, and too large for tin(II)."}, "notes": ["The parameters are for atoms at rest. Velocities are for the γ ray of 23.87 keV. The splitting has the sign of eQVzz, for the excited level's tabulated quadrupole moment Q of −132 mb (Stone, IAEA, INDC(NDS)-0833, 2021).", "The isomer shift is against CaSnO₃ or SnO₂, from the density at the nucleus by a straight line that is fitted to the measured shifts of 27 sites. How well it ranks similar crystals hasn't been tested.", "Spin–orbit coupling is left out, which can move the gradients at and beside Pt and Sn. In our tests it moved some heavy elements' by next to nothing, and Bi's in Bi₂Se₃ by over half."], "structure": {"cell": {"a": 5.751, "c": 7.999}, "sites": [["Rh", "8h", 0.2532, 0.2532, 0], ["Pt", "4e", 0, 0, 0.2597], ["Sn", "4d", 0, 0.5, 0.25], ["B", "2a", 0, 0, 0]], "relaxed_in": "r²SCAN", "starting_structure": "a calculated one from the Alexandria database"}, "values": {"sites": {"Sn": {"isomer_shift_mm_per_s": 1.42, "quadrupole_splitting_mm_per_s": 0.3, "Vzz_1e21_V_per_m2": -3.67, "asymmetry": 0, "Vzz_axis": "along c"}}}, "ground_state": {"method": "r²SCAN", "program": "dft", "energy_above_hull_meV_per_atom": 0, "magnetic_order": "none"}, "notes_on_the_results": {"notes": ["By Löwdin's projections, Sn's valence shell holds 1.38 s and 2.53 p electrons, of which the p orbital along the axis of Vzz holds 0.85 electrons, and the two across it 0.84 each on average. These counts move charge from anions to cations, so they compare only between sites with like neighbours, and to about 0.03 electron. In our tests an imbalance of under 0.2 electron followed the gradient poorly. In a few test crystals an s electron was worth about +3.6 mm/s of shift, and a p electron −0.4."]}, "run_times": {"this_property": ["r²SCAN single point with electric field gradients (9 atoms, 15×15×15 k-mesh): 16 s on 16 vCPUs (AMD EPYC).", "r²SCAN single point with electric field gradients (9 atoms, 11×11×11 k-mesh): 24 s on 4 vCPUs (AMD EPYC).", "r²SCAN single point (9 atoms, 9×9×9 k-mesh): 22 s on 4 vCPUs (AMD EPYC).", "Together these used 7.3 vCPU-minutes."]}}